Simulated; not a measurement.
{"formula": "Ti5Pd4P4", "space_group": "I4/m", "property": "optical response and colour of a metal", "method": {"name": "r²SCAN", "program": "dft", "known_error": "In our tests on 21 metals, its reflectance near 633 nm missed the measured one by 4 percentage points in the median, but by 19 to 28 in copper, TiN and AuAl₂, and in an earlier test by 38 in VN."}, "notes": ["The spectrum is that of independent particles, without local fields or spin–orbit coupling. The free electrons' damping isn't calculated, but taken as 0.1 eV. The transitions between bands are smeared by 0.1 eV, and their lifetimes, which would smooth peaks and dips, are left out.", "A reflectance is a flat surface's at normal incidence, and the colour is that of its mirror reflection in daylight. They and ε are means over polarisations. The film is free-standing and has that mean ε, and the sunlight is AM1.5G. The sphere is far smaller than the wavelength, and a value for a range is a mean over photon energy.", "The lowest plasmon is taken as the first energy at which ε₁ rises through zero with an ε₂ under 2, or under 5 if that zero is sharp. The strongest peak of energy loss can lie far higher. Over 8 eV ε₁ often grazes zero, so the plasmon can be many eV wide, and another zero could have counted. Its energy hasn't been tested against measurement."], "values": {"unscreened_plasma_energy_of_free_electrons_eV": 2.47, "least_unscreened_plasma_energy_over_polarisations_eV": 2.38, "polarisation_of_plasmon_and_onset": "none, as they are those of the mean ε", "lowest_plasmon_eV": 18.92, "interband_onset_eV": null, "reflectance_percent": {"450 nm": 47, "550 nm": 52, "633 nm": 54, "650 nm": 55}, "permittivity_at_633_nm": {"ε1": -0.3, "ε2": 20}, "interband_ε2": {"0.5 eV": 67, "0.75 eV": 48, "1 eV": 29, "1.25 eV": 28, "1.5 eV": 28, "2 eV": 19, "3 eV": 14, "5 eV": 8.3}, "plasmonic_quality_−ε1/ε2_at_633_nm": 0.01, "colour_CIELAB": {"L*": 77, "a*": 1, "b*": 5, "C*": 5}, "sunlight_absorbed_by_an_opaque_piece_percent": 45, "daylight_through_a_10_nm_film_percent": 25, "width_of_hyperbolic_range_eV": 0.0, "absorption_of_a_small_sphere_in_water_um2_per_um3": {"400 to 700 nm": 15, "700 to 1350 nm": 5.0}, "mean_interband_ε2_from_800_to_2500_nm": 38}, "structure": {"cell": {"a": 10.224, "c": 3.6}, "sites": [["Ti", "2a", 0, 0, 0], ["Ti", "8h", 0.3054, 0.3822, 0], ["Pd", "8h", 0.1171, 0.5956, 0], ["P", "8h", 0.0632, 0.2342, 0]], "relaxed_in": "r²SCAN", "starting_structure": "a calculated one, made by putting other elements into a structure from the Materials Project or the Crystallography Open Database and relaxing it with the learned potential PET-OMat"}, "ground_state": {"method": "r²SCAN", "program": "dft", "energy_above_hull_meV_per_atom": 16, "magnetic_order": "none"}, "notes_on_the_results": {"notes": ["The free electrons' plasma energy is 2.47 eV (2.5 across c and 2.4 along c). The mean ε₁ first rises through zero at 1.02 eV, but with an ε₂ of 28 that is too damped to count as a plasmon. The lowest zero that is sharp, or has little loss, is the plasmon at 18.92 eV.", "The mean ε₂ of the transitions between bands is already over 1 at 0.3 eV, the lowest energy that is looked at, so no onset is given. A clear window, in which it stays under 1 just above the plasmon, is looked for only where the plasmon lies under 5 eV.", "The absorption of a small sphere of it in water has no strong, clear peak between 0.5 and 5 eV, but rises to 60 μm² per μm³ by 5 eV. The sphere's plasmon needs ε₁ near −3.5 and a small ε₂.", "From 6.12 eV to 6.68 eV, ε₁ is negative for one polarisation and positive for another, and that is the widest of several such stretches. But to count as hyperbolic it has to be larger in size than ε₂ in both, and no such range is 0.05 eV wide. Within that stretch it comes nearest at 6.52 eV, where ε is −0.26 + 6.3i across c and 1.2 + 7.2i along c."]}, "run_times": {"this_property": ["r²SCAN single point with independent-particle optics (13 atoms, 324 k-points, 162-point k-mesh for the optics, 180 bands, k·p interpolation between the k-points): 1.8 min on 4 vCPUs (AMD EPYC)."]}}